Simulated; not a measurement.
{"formula": "RbNaPuF6", "space_group": "P-31c", "property": "magnetic ordering temperature, exchange couplings and magnons", "method": {"name": "r²SCAN+U (U = 1 eV on Pu) fit to collinear orders' energies, with a classical Monte Carlo", "program": "The DFT code and UppASD 6.0.2", "known_error": "Our tests had too few crystals with such spins to give its error."}, "notes": ["These values belong to the calculated collinear order, which may well not be the real one, and another order would have others.", "The couplings are from the energies of collinear orders, with the relaxed crystal held. 10 runs were made, in cells of up to 36 atoms. The k-meshes have 15 to 32 points. The order's distortion, which is averaged out of the structure, is left out of these runs too. It lowers the calculated order, so the model can understate that order's stability and its ordering temperature.", "The remaining notes are on the crystal's structure and ground state.", "An order of f orbitals can distort a crystal far more here than it really does.", "With spin–orbit coupling a gap in r²SCAN+U is usually too narrow, so it needn't be nearer the real one than the gap without.", "r²SCAN+U can choose the wrong magnetic order, or give one to a crystal that really has none."], "caution": "Some of these results are doubtful; see the notes after them.", "structure": {"cell": {"a": 6.042, "c": 11.547}, "sites": [["Rb", "2b", 0, 0, 0], ["Na", "2c", "1/3", "2/3", 0.25], ["Pu", "2d", "2/3", "1/3", 0.25], ["F", "12i", 0.0173, 0.3799, 0.6497]], "relaxed_in": "r²SCAN+U (U = 1 eV on Pu)", "starting_structure": "a calculated one from the Alexandria database"}, "values": {"curie_temperature_K": null}, "ground_state": {"method": "r²SCAN+U", "program": "dft", "energy_above_hull_meV_per_atom": 81, "magnetic_order": "ferromagnetic", "kind_of_order_is_decided_in_this_method": false}, "notes_on_the_results": {"notes": ["Because of the f moments of Pu, none of the figures below is given as a value.", "They are fitted to E = −Σ J e·e over pairs of unit vectors, so a positive J favours parallel spins. There are 3 couplings, out to 9.1 Å, which take in those of longer bonds. The fit misses the energies by 0.00 meV per spin, where those energies span 0.02 meV per spin. The spins are Pu 4.0 μB, by the orders' net moments. Spin–orbit coupling is left out, and the functional describes the f moments of Pu badly, so what follows may be far from the truth.", "No coupling reaches 0.01 meV, so its spins are as good as free, and there are no values.", "The remaining notes are on the crystal's structure and ground state.", "The ground state's moments on plutonium are the spins alone, without the orbital moments that spin–orbit coupling brings. The real moments on plutonium, and their order, may be quite different, or they may vanish.", "The magnetic order is undecided, since the lowest states are too close to rank with confidence.", "An order of the f orbitals strains the crystal by up to 1.8% and shifts atoms by up to 0.06 Å, which is averaged out in the structure that is given."]}, "run_times": {"this_property": ["r²SCAN+U single point, 3 runs (spin-polarised): from 1.9 min (18 atoms, 32 k-points) to 4.2 min (36 atoms, 16 k-points) on 4 vCPUs (Intel Xeon), summing to 8.4 min.", "r²SCAN+U single point, 7 runs (36 atoms, spin-polarised): from 35 s (15 k-points) to 97 s (16 k-points) on 16 vCPUs (Intel Xeon), summing to 7.4 min.", "Together these used 2.5 vCPU-hours."]}}